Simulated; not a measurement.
{"material": "GaN with Lu on 8.33% of the cation sites, as a (0001) film at +2% biaxial strain", "series": ["GaN with 4 X on cation sites, in a cell of 48 formula units, as a film at +2% strain: the element X changes", "GaN with 4 Lu on cation sites, in a cell of 48 formula units, as a film: the strain changes", "GaN with n Lu on cation sites, in a cell of 48 formula units, as a film at +2% strain: the number n changes"], "method": "Plane-wave PAW DFT in our DFT code, with static nuclei, in a neutral periodic cell of 48 formula units, Ga44Lu4N48. Structures were searched with the learned potential PET-MAD, which also proposed the steps, and relaxed on r²SCAN+rVV10's forces at the k-point (¼, ¼, ¼). Values in r²SCAN, PBEsol and LDA are each relaxed again in that functional, on its own lattice, and HSE06's are single points on the r²SCAN+rVV10 structures. Energies, gaps and charges are taken on four k-points that include Γ, after a search for lower electronic states, which also tries spin in the main method, and in the others if the gap is narrow. A gap is between the last filled and the first empty level there, a defect's included. The smooth cutoff is centred at 570 eV, or 510 eV in HSE06. The film is a bulk cell with no surfaces, whose plane is held at this strain from the same composition's stress-free wurtzite phase (positive is tensile). Its height is free. The cations are in one fixed quasi-random arrangement. Coordinations are Hoppe's effective ones, with their weighted bond lengths. The dopants' and vacancies' sites aren't searched again in the reversed state, so it can differ in energy. Uniform reversal is a climbing elastic band on which the columns of atoms along c are held in step. The atoms are otherwise free. A barrier is its top over the starting state. That top wasn't tested for a second unstable direction, so a lower way may lie beside it. The polarisation is half the charge that a reversal moves along c, by Berry phases. Those phases, and the images' and the reversed state's energies, are at (¼, ¼, ¼). The steepest slope is the field along c at which the band's own path would run downhill throughout. Nothing is relaxed in a field, so it only estimates the intrinsic coercive field. Real films switch by nuclei and moving walls, at lower fields. The free path holds no atoms, and its barrier depends on the cell's size. It was searched with PET-MAD, on which its way between the saddles rests. The other methods have only the saddle that is highest in the main one.", "known_errors": ["The checks against measurements give mean differences, for r²SCAN+rVV10 unless another method is named. Our marks were set beforehand. A value's is in brackets, and changes between compositions or stresses have to be within 50% of their size, with 80% going the right way.", "The polarisation, against the remanent one of AlScN, AlBN, AlYN, AlGdN, GaScN and ZnMgO films: 7% off on 15 values (mark 10%); the changes are 37% off; 6 of 6 go the right way. This met our marks.", "The steepest slope of a uniform reversal's energy against its polarisation, in stress-free cells, against alloy films' coercive fields: 4.0 times as large on 9 values (mark 50%). This missed our marks. In clamped AlScN it's 6 times. Films switch by nuclei and moving walls.", "That slope's relative changes, against those of coercive fields: the changes are 39% off; 12 of 14 go the right way. This met our marks.", "Barriers have no measured values. Other dopants weren't checked, nor the effects of vacancies.", "VASP's r²SCAN+rVV10 differs by 1% on 6 barriers (of 228 meV per formula unit on average).", "In undoped crystals, on 24 barriers (of 409 meV per formula unit on average), the differences from the RPA are 3% for r²SCAN+rVV10, 4% for r²SCAN, 8% for PBEsol, 4% for LDA and 2% for HSE06.", "The free path is searched twice, the second time harder, and the lower sound one is kept. ", "Our DFT code warns that the Berry phases' mesh is coarse, but 2×2×4 k-points changed 7 polarisations by 0.2% at most.", "Another quasi-random arrangement of the dopants changed 12 uniform barriers by 4% on average, and 19 meV per formula unit at most."], "starting_state": {"r²SCAN+rVV10": {"a_A": 3.286, "c_A": 5.138, "c_over_a": 1.564, "mean_u": 0.3847, "least_and_most_buckling_of_a_column_A": [0.47, 0.63], "volume_per_cation_site_A3": 24.02, "by_element": {"Ga": {"coordination": 4.0, "bond_A": 1.969, "bader_charge_e": 1.65}, "Lu": {"coordination": 4.0, "bond_A": 2.168, "bader_charge_e": 1.98}, "N": {"coordination": 3.9, "bond_A": 1.978, "bader_charge_e": -1.68}}, "mean_stress_in_the_plane_GPa": 7.4}, "gap_eV": {"r²SCAN+rVV10": 2.1, "HSE06": 2.96}}, "uniform_reversal": {"by the layered hexagonal structure": {"motion": "Each buckled layer flattens, and buckles the other way.", "barrier_meV_per_formula_unit": {"r²SCAN+rVV10": 418.3, "r²SCAN": 419.6, "PBEsol": 396.9, "LDA": 414.3, "HSE06": 427.8}, "polarisation_uC_per_cm2": {"r²SCAN+rVV10": 120.6, "r²SCAN": 120.3, "PBEsol": 120.5, "LDA": 122.8}, "steepest_slope_as_a_field_there_and_back_MV_per_cm": {"r²SCAN+rVV10": [33.9, 34.0], "r²SCAN": [34.2, 34.4], "PBEsol": [32.0, 32.2], "LDA": [33.7, 34.0]}, "reversed_state's_energy_meV_per_formula_unit": {"r²SCAN+rVV10": 0.1, "r²SCAN": 0.1, "PBEsol": 0.1, "LDA": 0.0}, "r²SCAN+rVV10": {"anions'_mean_travel_against_the_cations_A": 1.185, "effective_charge_of_an_anion_over_that_travel_e": -3.05, "images": {"charge_switched_uC_per_cm2": [0.0, 5.1, 14.4, 29.4, 52.5, 82.6, 120.6, 155.8, 184.0, 203.7, 220.8, 234.2, 241.2], "energy_meV_per_formula_unit": [0.0, 9.9, 41.2, 104.5, 220.6, 351.8, 418.8, 361.3, 244.4, 145.2, 65.3, 15.7, 0.1], "largest_force_left_eV_per_A": 0.03}}, "top": {"r²SCAN+rVV10": {"a_A": 3.286, "c_A": 4.855, "c_over_a": 1.478, "mean_u": 0.5, "least_and_most_buckling_of_a_column_A": [-0.01, 0.0], "volume_per_cation_site_A3": 22.7, "by_element": {"Ga": {"coordination": 3.2, "bond_A": 1.893, "bader_charge_e": 1.69}, "Lu": {"coordination": 4.4, "bond_A": 2.155, "bader_charge_e": 1.96}, "N": {"coordination": 3.1, "bond_A": 1.902, "bader_charge_e": -1.72}}, "mean_stress_in_the_plane_GPa": -8.6}, "gap_eV": {"r²SCAN+rVV10": 1.96, "HSE06": 2.79}}}}, "lowest_free_path_found": {"search": "PET-MAD relaxed 10 paths, towards 1 reversed state. The one that was kept, by its r²SCAN+rVV10 top, began as the route by the layered hexagonal structure, taken by single columns. It has 17 high summits in PET-MAD, of which r²SCAN+rVV10 refined 1.", "barrier_meV_per_formula_unit": {"r²SCAN+rVV10": 98.0, "r²SCAN": 93.1, "PBEsol": 92.0, "LDA": 98.1, "HSE06": 91.1}, "r²SCAN+rVV10": {"barrier_eV_per_cell": 4.7, "barrier_over_the_lowest_uniform_one": 0.23, "columns_at_the_top": {"under a fifth of the way": 16, "on their way": 1, "over four fifths of the way": 7}}, "top": {"r²SCAN+rVV10": {"a_A": 3.286, "c_A": 5.196, "c_over_a": 1.581, "mean_u": 0.4584, "least_and_most_buckling_of_a_column_A": [-0.66, 0.65], "volume_per_cation_site_A3": 24.29, "by_element": {"Ga": {"coordination": 3.9, "bond_A": 1.96, "bader_charge_e": 1.66}, "Lu": {"coordination": 4.0, "bond_A": 2.173, "bader_charge_e": 1.98}, "N": {"coordination": 3.9, "bond_A": 1.969, "bader_charge_e": -1.68}}, "mean_stress_in_the_plane_GPa": 5.2}, "gap_eV": {"r²SCAN+rVV10": 1.94, "HSE06": 2.79}}}, "changes": {"from": "GaN with Lu on 8.33% of the cation sites, as a (0001) film at 0% biaxial strain", "the barrier to uniform reversal by the layered hexagonal structure, in meV per formula unit": {"r²SCAN+rVV10": -96.7, "r²SCAN": -88.0, "PBEsol": -92.4, "LDA": -100.0, "HSE06": -88.9, "methods_agree_on_the_sign": "yes"}, "the barrier on the lowest free path found, in meV per formula unit": {"r²SCAN+rVV10": -9.6, "r²SCAN": -8.3, "PBEsol": -9.0, "LDA": -10.1, "HSE06": -7.2, "methods_agree_on_the_sign": "yes"}, "the polarisation that reverses by the layered hexagonal structure, in μC/cm²": {"r²SCAN+rVV10": -8.1, "r²SCAN": -7.9, "PBEsol": -8.0, "LDA": -8.4, "methods_agree_on_the_sign": "yes"}}, "r²SCAN+rVV10_structure_at_the_top_by_the_layered_hexagonal_structure": {"cell_A": [[9.857, 0.0, 0.0], [0.0, 11.382, 0.0], [0.0, 0.0, 9.711]], "fractional_positions": {"Ga": "0.0015 0.0012 0.9715; 0.1670 0.2512 0.9711; 0.0023 0.1673 0.2164; 0.1640 0.4176 0.2191; 0.9928 0.0014 0.4706; 0.1595 0.2510 0.4709; 0.9997 0.1680 0.7264; 0.1623 0.4169 0.7204; 0.0005 0.4996 0.9715; 0.1662 0.7503 0.9688; 0.0034 0.6663 0.2159; 0.1639 0.9153 0.2192; 0.9910 0.4994 0.4703; 0.1576 0.7507 0.4726; 0.9990 0.6651 0.7265; 0.1617 0.9163 0.7223; 0.3320 0.9995 0.9708; 0.4995 0.2460 0.9697; 0.3303 0.1685 0.2195; 0.4988 0.4095 0.2208; 0.5061 0.2476 0.4744; 0.3298 0.1625 0.7237; 0.3320 0.5013 0.9692; 0.4985 0.7516 0.9700; 0.3295 0.6702 0.2184; 0.4980 0.9221 0.2186; 0.5053 0.7524 0.4725; 0.3301 0.6730 0.7216; 0.5023 0.9165 0.7237; 0.6673 0.9991 0.9717; 0.8337 0.2486 0.9725; 0.6672 0.1656 0.2165; 0.8356 0.4101 0.2150; 0.6742 0.9998 0.4710; 0.8333 0.2487 0.4704; 0.6711 0.1597 0.7263; 0.8383 0.4156 0.7279; 0.6687 0.4991 0.9719; 0.8358 0.7515 0.9731; 0.8375 0.9218 0.2158; 0.6737 0.4982 0.4726; 0.8361 0.7516 0.4699; 0.6719 0.6720 0.7243; 0.8368 0.9169 0.7269", "Lu": "0.3318 0.9999 0.4714; 0.5039 0.4143 0.7254; 0.3299 0.5034 0.4676; 0.6670 0.6662 0.2198", "N": "0.0024 0.0041 0.2122; 0.1656 0.2514 0.2144; 0.9981 0.1646 0.4767; 0.1464 0.4119 0.4622; 0.0001 0.0022 0.7300; 0.1670 0.2514 0.7275; 0.0002 0.1681 0.9660; 0.1683 0.4177 0.9780; 0.9972 0.5010 0.2120; 0.1652 0.7494 0.2133; 0.9975 0.6625 0.4766; 0.1459 0.9113 0.4662; 0.0006 0.4993 0.7298; 0.1628 0.7523 0.7283; 0.9993 0.6664 0.9658; 0.1675 0.9167 0.9754; 0.3303 0.0024 0.2264; 0.4981 0.2456 0.2148; 0.3317 0.1848 0.4721; 0.5158 0.4109 0.4799; 0.3300 0.9957 0.7159; 0.5017 0.2296 0.7286; 0.3314 0.1647 0.9710; 0.4979 0.4157 0.9652; 0.3354 0.5009 0.2257; 0.4852 0.7602 0.2143; 0.3320 0.6882 0.4725; 0.5187 0.9131 0.4776; 0.3192 0.5081 0.7125; 0.5020 0.7491 0.7279; 0.3330 0.6662 0.9682; 0.4983 0.9185 0.9647; 0.6671 0.9990 0.2122; 0.8360 0.2455 0.2235; 0.6691 0.1634 0.4654; 0.8328 0.4134 0.4706; 0.6708 0.9962 0.7306; 0.8318 0.2496 0.7194; 0.6683 0.1663 0.9773; 0.8347 0.4140 0.9722; 0.6663 0.4818 0.2126; 0.8499 0.7592 0.2250; 0.6688 0.6642 0.4664; 0.8338 0.9164 0.4708; 0.6849 0.5100 0.7313; 0.8365 0.7530 0.7179; 0.6680 0.6684 0.9773; 0.8350 0.9167 0.9720"}}, "run_times": ["one route's r²SCAN+rVV10 relaxations and elastic bands in our DFT code, with starts and steps from PET-MAD (96 atoms): 1,646 s on 8 vCPUs (Intel Xeon).", "a search for paths with PET-MAD, and its r²SCAN+rVV10 saddles in our DFT code, 2 runs (96 atoms): 2,034 to 4,050 s each on 16 vCPUs (AMD EPYC).", "r²SCAN+rVV10 single points in our DFT code, with a search for lower electronic states and Bader charges (96 atoms): 684 s on 8 vCPUs (Intel Xeon).", "the phases, bands and saddle relaxed again in r²SCAN, in our DFT code, with steps from PET-MAD (96 atoms): 737 s on 8 vCPUs (AMD EPYC).", "r²SCAN single points in our DFT code, with a search for lower electronic states (96 atoms): 139 s on 8 vCPUs (Intel Xeon).", "the phases, bands and saddle relaxed again in PBEsol, in our DFT code, with steps from PET-MAD (96 atoms): 397 s on 8 vCPUs (Intel Xeon).", "PBEsol single points in our DFT code, with a search for lower electronic states (96 atoms): 83 s on 8 vCPUs (Intel Xeon).", "the phases, bands and saddle relaxed again in LDA, in our DFT code, with steps from PET-MAD (96 atoms): 820 s on 8 vCPUs (Intel Xeon).", "LDA single points in our DFT code, with a search for lower electronic states (96 atoms): 150 s on 8 vCPUs (Intel Xeon).", "HSE06 single points in our DFT code, with a search for lower electronic states (96 atoms): 1,289 s on 16 vCPUs (AMD EPYC).", "r²SCAN+rVV10 single points in our DFT code, with a search for lower electronic states and Berry phases (96 atoms): 415 s on 8 vCPUs (Intel Xeon).", "r²SCAN single points in our DFT code, with a search for lower electronic states and Berry phases (96 atoms): 242 s on 8 vCPUs (AMD EPYC).", "PBEsol single points in our DFT code, with a search for lower electronic states and Berry phases (96 atoms): 172 s on 8 vCPUs (Intel Xeon).", "LDA single points in our DFT code, with a search for lower electronic states and Berry phases (96 atoms): 185 s on 8 vCPUs (AMD EPYC)."]}